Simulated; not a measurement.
{"formula": "RhF3", "space_group": "Pnma", "property": "Bader charges", "method": {"name": "r²SCAN, with Bader's analysis of the density", "program": "our DFT code", "known_error": "In our tests on over 100 crystals, our DFT code's and VASP's mean charges of an element differed by 0.01 e in the median, and by about 0.3 e at most, in perchlorates, where our DFT code's match a calculation with all the electrons."}, "notes": ["A Bader charge is not an oxidation state: in a salt it's usually smaller, and in an alloy it also counts how the atoms share the space.", "Our own script averages the atoms' charges, and gives any maximum of the density on a bond between two like atoms of a non-metal or metalloid to those atoms.", "The remaining notes are on the crystal's structure and ground state.", "In our tests on compounds of Rh, Ir, Pd, Pt or Au with oxygen or a halogen, the gap in r²SCAN was typically 30 to 50% narrower than HSE06's, which may itself be too wide."], "values": {"mean_charges_e": {"Rh": 1.73, "F": -0.58}, "mean_basin_volumes_Å3": {"Rh": 11.8, "F": 12.2}}, "structure": {"cell": {"a": 5.337, "b": 7.332, "c": 4.942}, "sites": [["Rh", "4a", 0, 0, 0], ["F", "4c", 0.0468, 0.25, 0.1474], ["F", "8d", 0.1768, 0.0715, 0.6645]], "relaxed_in": "r²SCAN", "starting_structure": "a calculated one from the Alexandria database"}, "ground_state": {"method": "r²SCAN", "program": "our DFT code", "energy_above_hull_meV_per_atom": 16, "magnetic_order": "none"}, "notes_on_the_results": {"notes": ["The remaining notes are on the crystal's structure and ground state.", "The crystal lies 16 meV per atom above another structure of this formula, a measured one (COD 2310599) in space group R-3c."]}, "run_times": {"this_property": ["Our DFT code, r²SCAN single point with Bader charges (16 atoms, 200 k-points): 20 s on 4 vCPUs (AMD EPYC)."]}}